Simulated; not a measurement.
{"formula": "C21H15BiO6", "space_group": "R3", "property": "refractive index and optical absorption", "method": {"name": "r²SCAN+rVV10 by independent particles, moved to HSE06's gap, without excitons, local fields, phonons or spin–orbit coupling", "program": "dft", "known_error": "In our tests on three crystals of molecules or rare-gas atoms the refractive index was 6 to 9% too high, partly because their relaxed cells are denser than the measured ones."}, "notes": ["Local fields, which are strong in a molecule or a molecular ion, would lower the index most along its bonds, and can halve the birefringence, though they hardly changed a carbonate's.", "The onsets rest on HSE06's gap, which is too narrow in such crystals, and leave out excitons, which lower a real edge and so take back much of that error, or reverse it. In our two tests, that gap lay 0.3 and 0.4 eV above the measured edge of absorption.", "Coordinates of k are in the reciprocal axes of the conventional cell.", "The remaining notes are on the crystal's structure and ground state.", "In a crystal of molecules, the gap in r²SCAN+rVV10 was typically 35 to 45% narrower than by G₀W₀ in our tests."], "caution": "Some of these results are doubtful; see the notes after them.", "structure": {"cell": {"a": 19.315, "c": 3.913}, "sites": [["H", "9b", 0.0129, 0.3964, -0.0032], ["H", "9b", 0.0436, 0.7886, 0.7795], ["H", "9b", 0.1138, 0.5383, 0.1072], ["H", "9b", 0.099, 0.705, 1], ["H", "9b", 0.1332, 0.4588, 0.5508], ["C", "9b", 0.0332, 0.5617, 0.3946], ["C", "9b", 0.0537, 0.5133, 0.2072], ["C", "9b", 0.1036, 0.3365, 0.4781], ["C", "9b", 0.1357, 0.7583, 0.8505], ["C", "9b", 0.1505, 0.0845, 0.2567], ["C", "9b", 0.1501, 0.4139, 0.5983], ["C", "9b", 0.2152, 0.7805, 0.7844], ["Bi", "3a", 0, 0, 0.5549], ["O", "9b", 0.0947, 0.0156, 0.1479], ["O", "9b", 0.1348, 0.1198, 0.487]], "relaxed_in": "r²SCAN+rVV10", "starting_structure": "a measured one from the Crystallography Open Database"}, "values": {"refractive_index_at_long_wavelengths": 1.86, "electronic_permittivity": 3.47, "refractive_index_at_589_nm": 1.92, "refractive_index_at_589_nm_by_polarisation": {"across c": 1.99, "along c": 1.78}, "birefringence_at_long_wavelengths": 0.188, "birefringence_at_589_nm": 0.211, "abbe_number": 20, "onset_of_direct_absorption_at_1_per_μm_eV": 4.39, "onset_above_band_gap_eV": 0.01, "onset_of_direct_absorption_at_10_per_μm_eV": 4.41, "direct_absorption_at_589_nm_per_μm": 0, "efficiency_of_an_ideal_solar_cell_0.5_μm_thick_by_direct_absorption_percent": 0.0}, "ground_state": {"method": "r²SCAN+rVV10", "program": "dft", "energy_above_hull_meV_per_atom": 173, "magnetic_order": "none"}, "notes_on_the_results": {"notes": ["Every transition is moved up by 0.73 eV, which makes the least direct gap 4.39 eV, as in HSE06. That is also its band gap, to within 0.02 eV.", "The transition across r²SCAN+rVV10's least direct gap, at the zone-boundary point k = (0.5, 0.5, 0), is allowed: its Kane energy 2|p|²/m is 1.01 eV, as a mean over polarisations (0.48 across c and 2.1 along c). That is summed over the 2 transitions within about 0.03 eV of the lowest. Another strong transition lies only 0.12 eV higher, and isn't counted.", "Up to 11 eV, the mean ε₂, smoothed by 0.1 eV, has peaks of 2.1 at 4.6 eV, 6.8 at 5.1 eV, 5.8 at 6.1 eV and 2.3 at 7.7 eV.", "Spin–orbit coupling, which is left out, narrows the least direct gap by 0.13 eV, and may move the onsets by as much.", "The remaining notes are on the crystal's structure and ground state.", "Its volume ends 7% smaller than in the measured structure from which it began. The calculation leaves out thermal and zero-point expansion."]}, "run_times": {"this_property": ["HSE06 single point with band energies (43 atoms, 20 k-points, bands at 4 k-points): 46 s on 16 vCPUs (AMD EPYC).", "r²SCAN+rVV10 single point with independent-particle optics (43 atoms, 56 k-points, 178 bands, k·p interpolation between the k-points): 32 s on 16 vCPUs (AMD EPYC).", "r²SCAN+rVV10 single point with independent-particle optics (43 atoms, 56 k-points, 1 k-point for the optics, 65 empty bands): 30 s on 16 vCPUs (AMD EPYC).", "Together these used 29 vCPU-minutes."]}}